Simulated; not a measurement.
{"formula": "AsSF", "space_group": "P2_1/m", "property": "point defect", "of": {"defect": "S on As's site"}, "method": {"name": "r²SCAN+rVV10 supercell at one k-point, searched from several starting structures in PBEsol, corrected for its size, and set against HSE06's band edges", "program": "VASP 6.6.1, with our DFT code for the band edges and the permittivity, and pydefect 0.10.1 for the correction"}, "notes": ["Charges from +1 to −3 were calculated, in a supercell of 48 atoms whose images lie 10.4 Å apart. There, at one mean-value k-point, away from Γ, VASP relaxed 17 defect structures with PBEsol, and then, with r²SCAN+rVV10, the best at each charge that the defect held. A relaxation stops, often at its first step in the second functional, once it is predicted to gain under 4 meV more in the first or 8 meV in the second, and that gain is counted. One that runs out of steps may have up to 50 meV left. The size correction (after Kumagai and Oba) uses a static permittivity of 3.9 to 9.7 by axis.", "Only the nearest neighbours are listed, so longer bonds may be left out.", "The remaining notes are on the crystal's structure and ground state.", "The gap in r²SCAN+rVV10 is typically 20 to 30% too narrow, by our tests."], "caution": "Some of these results are doubtful; see the notes after them.", "structure": {"cell": {"a": 4.668, "b": 3.266, "c": 8.117, "beta": 92.7}, "sites": [["As", "2e", 0.2366, 0.25, 0.1702], ["S", "2e", 0.764, 0.25, 0.6393], ["F", "2e", 0.6166, 0.25, 0.1407]], "relaxed_in": "r²SCAN+rVV10", "starting_structure": "a calculated one from the Alexandria database"}, "values": {"stable_charges": null, "transition_levels": null, "formation_energy_with_fermi_level_at_valence_band_top_eV": null, "formation_energy_with_fermi_level_in_mid_gap_eV": null}, "ground_state": {"method": "r²SCAN+rVV10", "program": "our DFT code", "energy_above_hull_meV_per_atom": 54, "magnetic_order": "none"}, "notes_on_the_results": {"notes": ["The band edges are HSE06's, by our DFT code, 3.4 eV apart. Aligned by the mean electrostatic potential, HSE06's valence-band top lies 0.31 eV below r²SCAN+rVV10's, and its conduction-band bottom 0.32 eV above r²SCAN+rVV10's, whose gap is 2.82 eV with the supercell's settings. Unless it is said below, a deep level stays put while those edges move, so its depth changes by that edge's shift.", "The defect's levels aren't settled, since at a charge of −3 the whole cell rearranged. Started from the same rearrangement, the perfect supercell gains nothing that matters in PBEsol, so the rearrangement is the defect's own, and reaches too far for this cell.", "The study goes on without counting those runs of the defect, so none of the numbers below is settled. That leaves no calculated state at a charge of −3, though one there may be stable. It may lie far lower, so any formation energy below may be far too high, and any charge beyond those that were calculated is a guess. As the Fermi level rises through the gap, the defect's charge goes from +1 to 0, then −1, then −2. (+1/0) isn't settled: it comes out 0.52 eV above the valence-band top and 2.93 eV below the conduction-band bottom, but would move towards the trapped hole's level by as much as that one is too deep. The crossing (+1/−1) doesn't depend on that, and lies 1.09 eV above the valence-band top. (0/−1) lies 1.67 eV above the valence-band top and 1.78 eV below the conduction-band bottom: its hole traps itself on and around one S (one with 2 S neighbours). That comes from the closed shell's own orbital, counted from the band edge, which avoids the self-interaction that spreads such a carrier. This level moves with that edge, so HSE06's shift is no part of its depth. (−1/−2) lies 3.41 eV above the valence-band top and 0.03 eV below the conduction-band bottom.", "At a charge of +1, it has 1 F at 1.65 Å and 2 S at 2.01 Å, where As had 1 F at 1.80 Å and 2 S at 2.25 Å, and lies 0.3 Å off the site. At a charge of −1, it has 2 S at 2.05 to 2.11 Å, where As had 1 F at 1.80 Å and 2 S at 2.25 Å (of which 1 F is now 3.77 Å away), and lies 1.3 Å off the site, and one F atom has moved 1.0 Å away from the defect's site. At a charge of −2, with one unpaired electron and 60% of the atoms' spin on two S, it has 2 S at 2.14 to 2.17 Å, where As had 1 F at 1.80 Å and 2 S at 2.25 Å (of which 1 F is now 3.68 Å away), and lies 1.3 Å off the site, and one F atom has moved 0.9 Å away from the defect's site. At a charge of 0 the defect has the trapped hole. 47% of its orbital is on one S, with 38% in all on two more S nearby. The first S's 2 bonds to S, of 2.05 to 2.11 Å, shorten by between 0.02 and 0.07 Å. The S moves 0.85 Å relative to those neighbours.", "Formation energy, not settled: 1.11 eV with the Fermi level in mid-gap (0.65 eV at the valence-band top and −0.64 eV at the conduction-band bottom), under the conditions of growth that favour the defect most, with chemical potentials, counted from the elements at 0 K, of 0.00 eV for S and −0.43 eV for As, in equilibrium with elemental S and solid As₂S₃ from the Materials Project. Under the conditions that favour it least, it costs 0.52 eV more. Where the energy is below zero, the defect would form until it had moved the Fermi level. These energies put the crystal 54 meV per atom above its competing phases of other formulas, so it is taken as level with them, which narrows the chemical potentials' range or fixes them.", "At a charge of 0 the defect can capture an electron from the conduction-band bottom, which frees 1.78 eV. Its luminescence isn't settled, since its levels aren't, so these numbers are only for information. The atoms then move, by 6.6 amu^½ Å in mass-weighted distance, and give 0.58 eV to phonons, so the emission peaks at 1.19 eV. Of that relaxation, 0.13 eV is the correction for the cell's size, mostly for the ions' polarisation beyond it. The motion and its forces are only those within the cell. By the forces that set off that motion, the phonons' mean energy is 30 meV, and so the Huang–Rhys factor is 20. That makes the band 0.31 eV wide at half its height in the cold, and 0.43 eV at 300 K. The two states' parabolas cross 0.61 eV up, which is the classical barrier to capture without light. Any error in HSE06's gap passes into these energies.", "At a charge of −3 at least one starting structure didn't settle, or rearranged the whole cell, and is left out. That near the conduction-band bottom, and at so high a charge, (−1/−2) may not lie in the gap at all, given the error of the correction for the cell's size.", "These further numbers aren't settled. A state at a charge of −3 isn't counted, since the whole cell rearranged. If it is counted, then by r²SCAN+rVV10's own states, at +1, 0, −1, −2 and −3, without the trapped one, (−1/−3) lies 0.53 eV below the conduction-band bottom.", "The remaining notes are on the crystal's structure and ground state.", "The crystal's relaxation began in space group P-1 with 6 atoms in the primitive cell, and ended within 0.03 Å of the higher symmetry of space group P2_1/m.", "Started from a learned potential's guess instead, DFT relaxes the crystal into another form, with space group C2/m and 20.57 Å³ per atom, which is 5 meV per atom lower."], "on_the_method": {"known_error": "This sort of defect wasn't checked systematically, but donors' levels deeper than 0.1 eV were 0.4 eV from measured ones on average, and anion vacancies' 0.6 eV; formation energies were 0.5 eV off for Schottky and Frenkel pairs, nearly all in halides, and a like calculation of neutral oxygen vacancies was 0.8 eV off."}}, "run_times": {"this_property": ["Our DFT code, r²SCAN single point, 2 runs (6 atoms): 9 s (80 k-points) and 17 s (324 k-points) on 4 vCPUs (AMD EPYC).", "Our DFT code, r²SCAN single point with band energies, 3 runs (6 atoms, 80 k-points): from 10 s (bands at 75 k-points) to 12 s (bands at 60 k-points) on 4 vCPUs (AMD EPYC), summing to 33 s.", "Our DFT code, HSE06 single point with band energies (6 atoms, 80 k-points, bands at 6 k-points): 47 s on 16 vCPUs (AMD EPYC).", "Our DFT code, r²SCAN single point with band energies (6 atoms, 144 k-points, bands at 4 k-points): 13 s on 4 vCPUs (Intel Xeon).", "Our DFT code, r²SCAN DFPT Γ-point phonons, permittivity and Born charges with their ground state (6 atoms, 120 k-points, further k-points of its own for the field's response): 19 s on 16 vCPUs (AMD EPYC).", "pydefect, finite-size charge corrections, 24 runs: 1 to 3 s each on 4 vCPUs (AMD EPYC), summing to 47 s.", "Its runs, timed or not, include those on the perfect crystal, and any on an element, but not those behind its hull of competing phases."]}}